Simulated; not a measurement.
{"formula": "BaMg2Sn2", "space_group": "P4/nmm", "property": "surface energy and work function", "of": {"face": "(1 0 6)", "termination": "Mg3Sn, with MgSn3 at 0.32 Å beneath it as cut"}, "method": {"name": "r²SCAN on a slab", "program": "dft", "known_error": "In our r²SCAN tests, work functions were 0.2 eV too low on average and up to 0.7 (37 faces of 16 crystals), and five elements' mean surface energies within 21% of measurement; compounds' are untested."}, "notes": ["The surface stress is rough: in our test on one face of a metal, it went from 0.8 to 1.9 N/m with the mesh and the thickness.", "The cut breaks 11.7 Ba–Mg (3.72 to 3.98 Å), 9.6 Ba–Sn (3.74 to 3.82 Å), 5.3 Mg–Sn (2.83 to 2.95 Å), 3.2 Mg–Mg (3.48 Å) and 2.1 Sn–Sn (2.89 to 3.48 Å) bonds per nm², for the two new faces together.", "The slab is bare and stoichiometric. A learned potential (PET-OMat) chose its cut and starting positions, from which r²SCAN relaxed it. A reconstruction may have been missed, and no other thickness was tried.", "The values leave out spin–orbit coupling."], "values": {"surface_energy_J_per_m2": 0.65, "work_function_eV": 3.7, "tensile_surface_stress_averaged_over_directions_N_per_m": 0.7, "outer_atoms_move_out_from_slab_middle_A": {"Mg": {"least": -0.41, "greatest": -0.23}, "Sn": 0.39}}, "structure": {"origin_choice": 2, "cell": {"a": 4.918, "c": 24.321}, "sites": [["Ba", "2c", 0.25, 0.25, 0.1287], ["Ba", "2c", 0.25, 0.25, 0.6205], ["Mg", "2a", 0.75, 0.25, 0], ["Mg", "2c", 0.25, 0.25, 0.4342], ["Mg", "4f", 0.75, 0.25, 0.2519], ["Sn", "2b", 0.75, 0.25, 0.5], ["Sn", "2c", 0.25, 0.25, 0.3179], ["Sn", "2c", 0.25, 0.25, 0.8151], ["Sn", "2c", 0.25, 0.25, 0.9341]], "relaxed_in": "r²SCAN", "starting_structure": "a calculated one from the Materials Project", "slab": {"atoms": 80, "thickness_A": 12.5, "surface_cell": {"a": 4.92, "b": 38.24, "gamma": 90.0}}}, "ground_state": {"method": "r²SCAN", "program": "dft", "energy_above_hull_meV_per_atom": 0, "magnetic_order": "none"}, "run_times": {"this_property": ["The learned potential PET-OMat, first guess at the structure, which DFT may not use (20 atoms): 7 s on 4 vCPUs (Intel Xeon).", "The learned potential PET-OMat, screening and relaxations of candidate slabs, 3 runs (at most 112 atoms): from 29 s (1 face) to 3.7 min (15 faces) on 16 vCPUs (AMD EPYC), summing to 5.0 min.", "r²SCAN relaxation in a fixed cell, 4 runs (cell with vacuum): from 35 s (20 atoms, 64 k-points, 5 steps) to 5.1 min (80 atoms, 8 k-points, 9 steps) on 16 vCPUs (Intel Xeon), summing to 11 min.", "r²SCAN single point, 8 runs: from 20 s (20 atoms, 363 k-points) to 4.1 min (80 atoms, 22 k-points, cell with vacuum) on 16 vCPUs (Intel Xeon), summing to 11 min.", "Together these used 7.2 vCPU-hours.", "These runs were for 4 cuts of its faces together."]}}